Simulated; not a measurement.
{"formula": "KNa2TaO4", "space_group": "I-42m", "property": "relaxed structure and formation energy", "method": {"name": "r²SCAN", "program": "dft", "known_error": "On oxides and halides in our tests, it missed measured formation enthalpies by 0.07 eV per atom and volumes by 1% on average. Its competing phases and elements may have used any of our builds. Put on one zero, their energies agreed within 0.13 meV per atom in nine of ten, but about one magnetic run in fifty ended in another state."}, "notes": ["A learned potential took the relaxation's first steps, and DFT finished it. No distortion of lower symmetry was looked for, except any that an order of spins or orbitals brings, so the crystal may be unstable against one.", "The values with spin–orbit coupling rest on a further run, with no atom moved. All the others leave it out.", "The hull is built from a list of measured and predicted phases of these elements, in the same method. Most of those were relaxed by a learned potential and then loosely by DFT, which in a few left the potential's cell as it was.", "In our tests the cohesive energies of 22 transition metals missed by 0.4 eV per atom on average, and a compound carries its elements' errors in proportion.", "The formation energy is relative to bcc K, bcc Na, bcc Ta and O₂ molecules.", "Our list of phases has no other structure of this formula, so none was compared.", "In a wide-gap oxide of Ti, V, Nb, Ta, Mo or W, the gap in r²SCAN is typically 0 to 15% below the measured edge of absorption, by our tests."], "structure": {"cell": {"a": 5.856, "c": 7.474}, "sites": [["K", "2a", 0, 0, 0], ["Na", "4d", 0, 0.5, 0.25], ["Ta", "2b", 0, 0, 0.5], ["O", "8i", 0.1852, 0.1852, 0.3598]], "relaxed_in": "r²SCAN", "before_relaxation": {"source": "a calculated one from the Alexandria database", "space_group": "I-42m", "cell": {"a": 5.88, "c": 7.878}, "sites": [["K", "2a", 0, 0, 0], ["Na", "4d", 0, 0.5, 0.25], ["Ta", "2b", 0, 0, 0.5], ["O", "8i", 0.1864, 0.1864, 0.3658]]}}, "values": {"formation_energy_eV_per_atom": -2.461, "energy_above_hull_meV_per_atom": 39, "cohesive_energy_eV_per_atom": 5.25, "band_gap_eV": 4.71, "gap_is_direct": false, "least_direct_gap_eV": 4.99, "density_g_per_cm3": 4.28, "volume_Å3_per_atom": 16.02, "magnetic_order": "none", "formation_energy_with_spin_orbit_eV_per_atom": -2.46, "band_gap_with_spin_orbit_eV": 4.7, "least_direct_gap_with_spin_orbit_eV": 4.99, "dimensions_of_bonding": 3, "is_polar": false, "nearest_neighbours_Å": {"Ta–O": 1.86, "Na–O": 2.29, "K–O": 2.81}, "neighbours": {"K": "8 O (4 at 2.81 and 4 at 3.10 Å) [distorted KO₈ triangular dodecahedron]", "Na": "4 O at 2.29 Å [NaO₄, with angles of 97 and 138°]", "Ta": "4 O at 1.86 Å [TaO₄ tetrahedron]", "O": "1 Ta at 1.86 Å, 2 Na at 2.29 Å and 2 K at 2.81 and 3.10 Å"}, "shortest_distances_of_other_pairs_Å": {"K–Na": 3.47, "Na–Ta": 3.47, "K–Ta": 3.74, "Na–Na": 3.74}, "lowest_mixture_of_other_formulas": [{"formula": "Na3TaO4", "space_group": "C2/m", "share_of_atoms": 0.667, "formation_energy_eV_per_atom": -2.521, "structure_is_by_analogy": true}, {"formula": "K3TaO4", "space_group": "P-1", "share_of_atoms": 0.333, "formation_energy_eV_per_atom": -2.459, "structure_is_by_analogy": true}], "energy_above_that_mixture_meV_per_atom": 39}, "notes_on_the_results": {"notes": ["Through its 4 O, Na shares corners with 4 Na (Na–O–Na 129°) and 4 Ta. Through its 4 O, Ta shares corners with 8 Na. That count leaves out K.", "No moments survive from a start with parallel spins.", "The band gap is indirect, from the zone-boundary point k = (0, 0, 1) to Γ. The least direct gap lies at Γ. Here k is in the reciprocal axes of the conventional cell."]}, "run_times": {"relaxation_and_ground_state": ["The learned potential PET-MAD, first guess at the structure, which DFT may not use (8 atoms): 19 s on 4 vCPUs (Intel Xeon).", "r²SCAN single point, 3 runs (8 atoms): from 7 s (75 k-points) to 11 s (7×7×7 k-mesh) on 4 vCPUs (Intel Xeon), summing to 26 s.", "r²SCAN relaxation (8 atoms, 75 k-points, 5 steps): 10 s on 4 vCPUs (Intel Xeon).", "r²SCAN single point with band energies, 2 runs (8 atoms, 75 k-points): 5 s (bands at 6 k-points) and 11 s (bands at 57 k-points) on 4 vCPUs (Intel Xeon).", "r²SCAN+SOC single point with band energies (8 atoms, 75 k-points, bands at 11 k-points): 17 s on 4 vCPUs (Intel Xeon).", "Together these used 5.9 vCPU-minutes."]}}